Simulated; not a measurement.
{"formula": "Mo3Pd2N", "space_group": "P4_132", "property": "electron–phonon coupling and superconductivity", "method": {"name": "Harmonic phonons and their coupling to the electrons by linear response in r²SCAN, without spin–orbit coupling, and then the isotropic Eliashberg equations, with an assumed μ* of 0.13, the conventional value (arXiv:cond-mat/9604124), which we take at the phonons' root mean square energy", "program": "dft", "known_error": "In our tests on 39 superconductors it gave 0.3 to 5.5 times the measured transition temperature, and typically 1.3 times, on 20 its λ was typically 1.5 times the value inferred from experiment, and a few metals that hardly superconduct, or don't, got transitions of up to 12 K."}, "notes": ["The mesh of phonons stands for a supercell 12 Å wide. The electrons' smearing of 0.4 eV, with which the phonons were calculated, can hide a weak charge-density wave. For the sums over the Fermi surface, the phonons and their coupling were interpolated onto a much denser mesh.", "A transition temperature of zero means that none was found down to 0.1 K."], "caution": "Some of these results are doubtful; see the notes after them.", "structure": {"cell": {"a": 6.823}, "sites": [["Mo", "12d", 0.125, 0.2019, 0.4519], ["Pd", "8c", 0.0601, 0.0601, 0.0601], ["N", "4a", 0.375, 0.375, 0.375]], "relaxed_in": "r²SCAN", "starting_structure": "a measured one from the Crystallography Open Database"}, "values": {"electron_phonon_coupling_lambda": 0.26, "lambda_by_the_element_that_moves": {"Mo": 0.15, "Pd": 0.08, "N": 0.03}, "three_lowest_branches_share_of_lambda_percent": 5, "most_strongly_coupled_share_of_the_zone_that_gives_half_of_lambda_percent": 34, "superconducting_temperature_K": 0.0, "superconducting_temperature_at_other_mu_star_K": {"0.10": 0, "0.16": 0}, "superconducting_temperature_anisotropic_K": 0.0, "sommerfeld_coefficient_with_phonon_enhancement_mJ_per_K2_per_mol_of_formula_units": 4.5, "states_of_both_spins_at_fermi_level_per_eV_per_atom": 0.25, "plasma_energy_eV": 1.5, "root_mean_square_fermi_speed_1e6_m_per_s": 0.21, "coupling_weighted_logarithmic_mean_phonon_energy_meV": 22, "coupling_weighted_root_mean_square_phonon_energy_meV": 28, "lambda_times_mean_square_phonon_energy_meV2": 200, "phonon_energy_below_which_half_of_lambda_lies_meV": 22, "highest_phonon_energy_meV": 68}, "ground_state": {"method": "r²SCAN", "program": "dft", "energy_above_hull_meV_per_atom": 0, "magnetic_order": "none"}, "notes_on_the_results": {"notes": ["The density of states is averaged over much less than 0.1 eV, and a mean over that range differs from it.", "With an eighth of the points on the mesh for the Fermi surface, λ comes out within 1%. The density of states on the mesh for the Fermi surface is 8% above the converged one, so λ is probably about as much too high. The figure that is given for the states at the Fermi level is the converged one, and not the mesh's. There were 2 runs, in which the phonons' mesh, the k-points and the Fermi surface's mesh stood for supercells of the following widths. At 12, 35 and 95 Å, the Fermi surface wasn't well resolved, and λ was 0.26. The run at 12, 35 and 142 Å gave this result. The phonons' own mesh wasn't refined. At q = (0.5, 0, 0) and q = (0.5, 0.5, 0.5) in the reciprocal axes of the cell that is given, where a distortion would double the primitive cell, the phonons are merely interpolated, so an instability there could be missed."]}, "run_times": {"this_property": ["r²SCAN single point, 2 runs (24 atoms): 14 s (32 k-points) and 41 s (250 k-points) on 4 vCPUs (AMD EPYC).", "r²SCAN relaxation (24 atoms, 128 k-points, 3 steps): 12 s on 16 vCPUs (AMD EPYC).", "r²SCAN DFPT electron–phonon coupling with its ground state, Boltzmann resistivity and Eliashberg equations, 2 runs (24 atoms, 108 k-points, 4-point q-mesh): 74 min (2,048-point fine k- and q-mesh) and 77 min (6,912-point fine k- and q-mesh) on 60 vCPUs (Intel Xeon).", "Together these used 151 vCPU-hours."]}}